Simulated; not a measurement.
{"formula": "K2EuNb6Cl18", "space_group": "R-3", "property": "magnetic ordering temperature, exchange couplings and magnons", "method": {"name": "r²SCAN+U (U = 5.4 eV on Eu) linear response, with a classical Monte Carlo", "program": "The DFT code and UppASD 6.0.2", "known_error": "In our tests its ordering temperature was within a fifth of the measured one for two antiferromagnetic insulators of Eu, but up to nearly twice it for two ferromagnetic ones and for MnF₂, and 14 to 41% too low for 9 of 12 insulators of 3d elements."}, "notes": ["These values belong to the calculated collinear order, which may well not be the real one, and another order would have others.", "The spins are turned slightly, with all the electrons free to relax, and the energy is mapped on E = −Σ J e·e over pairs of unit vectors, so a positive J favours parallel spins.", "The response is on a k-mesh of 27 points, with 282 empty bands and a smearing of 0.05 eV.", "The remaining notes are on the crystal's structure and ground state.", "r²SCAN can make the volume of a compound of divalent Eu 5% too small.", "r²SCAN puts europium's filled 4f states too high, so the real gap may be much wider than r²SCAN's.", "r²SCAN can choose the wrong magnetic order, or give one to a crystal that really has none."], "caution": "Some of these results are doubtful; see the notes after them.", "structure": {"cell": {"a": 9.377, "c": 26.037}, "sites": [["K", "6c", 0, 0, 0.2776], ["Eu", "3a", 0, 0, 0], ["Nb", "18f", 0.0315, 0.1935, 0.5457], ["Cl", "18f", 0.0403, 0.2702, 0.9376], ["Cl", "18f", 0.0371, 0.2272, 0.3912], ["Cl", "18f", 0.0686, 0.2478, 0.1668]], "relaxed_in": "r²SCAN", "starting_structure": "a guess, made by putting other elements into another crystal's structure, and relaxing or resizing it with learned potentials"}, "values": {"curie_temperature_K": null}, "ground_state": {"method": "r²SCAN", "program": "dft", "energy_above_hull_meV_per_atom": 0, "magnetic_order": "ferromagnetic", "kind_of_order_is_decided_in_this_method": false}, "notes_on_the_results": {"notes": ["In this calculation it is an insulator. Its spins are Eu 6.98 μB, with what they induce around them.", "No coupling reaches 0.01 meV, so its spins are as good as free, and there are no values.", "In our tests this response put near neighbours' couplings up to about 4 meV too far in favour of the order that it started from. With couplings as weak as these, that can decide whether the order is stable, and raise its temperature and its magnons' energies and speeds.", "The remaining notes are on the crystal's structure and ground state.", "The magnetic order is undecided, since the lowest states are too close to rank with confidence. The spins lie 9.4 Å or more apart and hardly couple, so they would be paramagnetic at all but the lowest temperatures."]}, "run_times": {"this_property": ["r²SCAN+U single point (27 atoms, 25 k-points, spin-polarised, light settings): 7 s on 16 vCPUs (Intel Xeon).", "r²SCAN+U single point with exchange couplings (27 atoms, 3×3×3 k-mesh, spin-polarised): 3.9 min on 16 vCPUs (Intel Xeon).", "Together these used 64 vCPU-minutes."]}}